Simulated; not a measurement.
{"formula": "CdTe", "space_group": "F-43m", "property": "the electronic and static permittivities, Born charges and optical vibrations at Γ", "method": {"name": "the dielectric response, starting from the crystal as relaxed in r²SCAN0", "program": "our DFT code", "run_in": "r²SCAN0", "by_quantity": ["birefringence: r²SCAN0, of the electrons alone, at long wavelengths; in size", "refractive index: r²SCAN0, of the electrons alone, at long wavelengths"], "in_general": "Perturbation theory gives the electronic permittivity and, except in most magnets, the Born charges. Where it can't take the ground state's functional, another stands in. Harmonic vibrations give the ions' part. Against measurements, r²SCAN's electronic permittivity was typically 5% off (HSE06's 2%), at worst 31% high or 66% low, and the top frequency 3%. Across 120 crystals, r²SCAN's static permittivity was typically 4% off below 20, and 21% above. Our DFT code gives the electrons' response and force constants. A repeat uses VASP. Our own scripts take slopes where runs give only forces or Berry phases, impose symmetry and sum rules, find the modes, and apply Gonze and Lee's formulas.", "caveats": ["Our DFT code calculated the response to a field and the vibrations at Γ by perturbation theory in r²SCAN0, for the relaxed crystal. The field's k-mesh was a little too coarse. So the response is corrected by two thirds of the change that r²SCAN shows from that mesh to a converged one, since HSE06's electronic permittivity changed by about that share in our tests."]}, "values": {"electronic_permittivity": 6.58, "static_permittivity": 9.7, "refractive_index": 2.564, "birefringence": 0, "lowest_optical_vibration_at_Γ_in_cm⁻¹": 138, "highest_vibration_at_Γ_without_the_longitudinal_shift_in_cm⁻¹": 138, "highest_vibration_at_Γ_with_the_longitudinal_shift_in_cm⁻¹": 168}, "structure": {"cell": {"a": 6.538}, "sites": [["Cd", "4a", 0, 0, 0], ["Te", "4c", 0.25, 0.25, 0.25]], "relaxed_in": "r²SCAN0", "starting_structure": "a measured one from the Crystallography Open Database"}, "notes_on_the_results": {"notes": ["Our DFT code calculated the response to a field and the vibrations at Γ by perturbation theory in r²SCAN0, for the relaxed crystal. The field's k-mesh was a little too coarse. So the response is corrected by two thirds of the change that r²SCAN shows from that mesh to a converged one, since HSE06's electronic permittivity changed by about that share in our tests. Uncorrected, its mean is 6.47.", "Electronic permittivity ε∞, with the ions held: 6.58. Well below the gap and above the vibrations, the mean gives a refractive index of 2.564.", "Born charges in e, as means over directions: Cd +2.25, Te −2.25.", "Static permittivity, with the ions free and the cell held: 9.68. The ions' part comes from the vibration at 138 cm⁻¹, whose kinetic energy is 53% Cd and 47% Te.", "Optical vibrations at Γ, without the longitudinal shift, in cm⁻¹: 138* (×3). Those marked * are infrared-active. With the field that a long polar wave brings, the highest frequency in any direction is 168 cm⁻¹."]}, "run_times": {"this_calculation": ["Our DFT code, r²SCAN0 DFPT Γ-point phonons with their ground state (2 atoms, 7×7×7 k-mesh): 77 s on 16 vCPUs (AMD EPYC).", "Our DFT code, r²SCAN0 single point (2 atoms, 5×5×5 k-mesh): 15 s on 16 vCPUs (Intel Xeon).", "Our DFT code, r²SCAN0 DFPT permittivity and Born charges with their ground state (2 atoms, 5×5×5 k-mesh): 49 s on 16 vCPUs (Intel Xeon).", "Our DFT code, r²SCAN0 DFPT permittivity and Born charges with their ground state (2 atoms, 432 k-points): 80 s on 32 vCPUs (Intel Xeon).", "Our DFT code, r²SCAN DFPT permittivity and Born charges with their ground state, 3 runs (2 atoms): from 7 s (5×5×5 k-mesh) to 47 s (7×7×7 k-mesh, 10×10×10 non-uniform k-mesh for the field's response in a reduced basis) on 4 vCPUs (AMD EPYC), summing to 73 s.", "Together these used 85 vCPU-minutes."]}}